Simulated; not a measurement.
{"title": "Electromigration: the electrons' wind on dissolved Nb as it jumps into a vacancy of Au", "method": "Plane-wave PAW DFT, at 570 eV with a Fermi–Dirac smearing of 0.1 eV and no spin–orbit coupling, in a cell of 64 sites at the cold lattice. r²SCAN relaxed this named jump's ends, from shaken starts, and its path, by a nudged elastic band of five images, and searched its start and top for lower electronic states. Other routes through the crystal weren't searched here. On a spline through that band, and with no further relaxation, 23 images (half of them by symmetry) gave self-consistent Hamiltonians on 4×4×4 k-points, which the program projected on s, p and d orbitals on 2×2×2. The highest energy is that of a parabola through the top three. The wind is from our own script, and not from that program. It sets each Hamiltonian into the infinite crystal, solves for the scattered waves at the Fermi level (broadened by 0.06 eV) to all orders, fills them as a current would with one relaxation time for all, in both spins, and sums their work on the atom and its yielding neighbours. Between images it interpolates the Hamiltonians by a cubic, and takes more points of that wherever the force peaks. PBEsol and RPBE take the same path, scaled to each one's own volume of the crystal, and start from the same spin state. In r²SCAN we ran the images again and followed the atom's d shell. A search for lower states, which alone had fewer k-points, gave a further start at the first image and the middle one. Wherever an orbital's filling changed by over 0.2 between two images, or the shell's moment by over 0.5 μB, each one's state started a run at the other, and images were added between them unless both states lasted. The lowest state found is taken at each place, to within 2 meV. Each state has its own cubic, and a switch runs along a straight line between two Hamiltonians. This is a jump in the bulk, whereas atoms in a thin line mostly move along its boundaries and faces.", "our tests": "From cells of 64 sites to ones of 108 or 125, r²SCAN's K changed by 1 to 11% for the own atoms of Al, Cu and Mo, by 9 µΩ·cm (over half of a value near zero) for Rh's, and by 40% for Ni in NiAl. From about 100 sites to twice as many, it changed by 7% for that jump and by 4% for one of Al in CuAl2. Twice as many images changed it by 2% or less for Mn in Cu and Nb in Al3Nb, by 3 and 12 µΩ·cm (17% and nearly all, of values near zero) for Ir in IrAl and Rh in RhSi, and by 6 to 48% for Co in Cu, Rh, Ir, W and Co2Si, whose electronic state seems to switch on the way. A band of 11 images changed it by at most 5% in five crooked jumps, and twice the broadening raised Mo's by 11%. On unrelaxed jumps in PBEsol, a rough second route through the program's own linear response gave the force at the top within about 15% in Cu and Al and 35% in Mo. The single relaxation time is untested, and matters most where electrons and holes nearly cancel.", "lab check": "This method missed its lab check. Against 14 firmly measured effective charges times resistivities, nearly all in noble or simple metals, the main method had the wrong sign in 1 (sodium, whose cold cell distorted), and erred by a factor of 1.7 on average, with a wrong sign counted as tenfold. Against 14 less certain ones it had the wrong sign in 4, and the factor was 3.3. In transition metals its sign was wrong in 3 of 4. Most measurements include the direct force, and laboratories differ severalfold. We found none for Ru, Mo, Rh, Ir, W or a compound.", "host": {"formula": "Au", "structure": "fcc", "space group": "Fm-3m (225)", "a, b and c in r²SCAN, Å": [4.124, 4.124, 4.124]}, "jump": {"sites": "from the Au site to another", "length, Å": 2.92, "in units of a, b and c": [0.0, 0.5, 0.5]}, "result": {"about": "K is the current's work over the whole jump, divided by the jump's length, the charge e and the current density. It's negative where the atom is pushed along the electrons' flow, towards the anode, and K over the metal's resistivity is the wind's part of this jump's effective charge Z*. The field's direct force isn't in it. An element's measured Z* combines all the jumps that carry it through the crystal, and a solute's also has the flow of vacancies around it.", "the wind's coefficient K, in µΩ·cm, for a current along the jump": {"r²SCAN": -647, "PBEsol": -763, "RPBE": -787}, "K with the Fermi level 0.05 eV lower and higher, in r²SCAN": [-628, -665], "direction": "As calculated, with the current along the jump, the wind pushes it along the electrons' flow in each method, and their range is 19% of their mean. This record's doubts may reach the sign too.", "the size of its mean force at 10 MA/cm², in r²SCAN, eV/µm": 0.65, "the highest energy over the start, with no current, eV": {"r²SCAN": 1.06, "PBEsol": 1.36, "RPBE": 1.08}, "rates": {"about": "The common logarithm of (kT/h) exp(−E/kT), per second, for this jump once the vacancy is there, with the highest energy as E. The prefactor is assumed, so it may be a power of ten or two off. In our tests, larger cells changed such barriers by up to 7%, or by up to about 2.5 powers of ten at 105 °C.", "105 °C": {"r²SCAN": -1.2, "PBEsol": -5.2, "RPBE": -1.5}, "400 °C": {"r²SCAN": 5.2, "PBEsol": 3.0, "RPBE": 5.1}}}, "along the path, in r²SCAN": {"the atom's progress along the jump at each image, Å": [0.0, 0.04, 0.1, 0.17, 0.28, 0.43, 0.59, 0.77, 0.94, 1.12, 1.29, 1.46, 1.63, 1.8, 1.98, 2.15, 2.33, 2.49, 2.63, 2.74, 2.82, 2.87, 2.92], "energy at each image, eV": [0.0, 0.01, 0.05, 0.11, 0.2, 0.34, 0.51, 0.69, 0.84, 0.96, 1.03, 1.06, 1.03, 0.96, 0.84, 0.69, 0.51, 0.34, 0.2, 0.11, 0.05, 0.01, 0.0], "K in each stretch between images, µΩ·cm (none where the atom advances under 0.08 Å, though the work there counts in the whole)": [null, null, null, -790, -744, -704, -626, -561, -530, -508, -498, -496, -510, -530, -561, -623, -707, -748, -785, null, null, null], "its nearest atoms in r²SCAN, Å": {"at the start": ["3 Au at 2.81", "1 Au at 2.82", "1 Au at 2.86", "2 Au at 2.87", "1 Au at 2.88", "3 Au at 2.89"], "at the top": ["4 Au at 2.70", "4 Au at 2.97"]}, "its moment at each image, μB": [0.6, 0.7, 0.8, 0.9, 1.0, 1.2, 1.3, 1.4, 1.4, 1.3, 1.3, 1.3, 1.3, 1.3, 1.4, 1.4, 1.3, 1.2, 1.0, 0.9, 0.8, 0.7, 0.6], "the whole defect's resistivity, µΩ·cm per at.%": {"by our script, with Ziman's formula, along the jump": {"at the start": 17.6, "at the middle image": 9.4}, "at the start, as a mean over directions": {"by that formula": 17.8, "by the program's own solver, in r²SCAN": 16.7}}}, "the states of the atom's d shell": {"our tests": "Our tests above were made without following the states. With that, about 30% more images changed r²SCAN's K by at most 2 µΩ·cm (4%) for Co in Cu, Rh, Ir and W. A state that no start or search reaches would still be missed.", "r²SCAN": {"self-consistent runs": 14, "switches in the path's first half": "none"}}, "doubts": ["Some of these results are doubtful; see the notes after them."], "series": ["The electrons' wind on dissolved Nb in conductors for wiring", "The electrons' wind on atoms that jump 2.92 Å into a vacancy of Au"], "structures, in r²SCAN": {"crystal": {"primitive vectors, Å": [[0.0, 2.0622, 2.0622], [2.0622, 0.0, 2.0622], [2.0622, 2.0622, 0.0]], "atoms, Å": ["Au 0 0 0"], "supercell, in primitive vectors": [[4, 0, 0], [0, 4, 0], [0, 0, 4]]}, "the jump's two sites, Å": [[0.0, 0.0, 0.0], [0.0, 2.0622, 2.0622]], "the atom and its nearest at the start, from its first site": ["Nb -0.003 -0.003 -0.002", "Au -1.928 0.072 2.046", "Au -1.936 2.038 0.072", "Au 1.933 2.039 0.067", "Au 1.935 0.074 2.04", "Au 0.001 -2.021 -2.022", "Au -0.004 2.031 -2.033", "Au 0.002 -2.028 2.038", "Au 2.043 -2.035 0.001", "Au -2.044 -2.044 0.005", "Au -2.046 -0.001 -2.042", "Au 2.043 0.003 -2.046", "Au -4.123 0.005 0.007", "Au 4.124 0.01 0.006", "Au 0.001 4.126 0.048", "Au 0.003 0.05 4.133", "Au -0.003 -4.156 0.004", "Au -0.001 0.003 -4.161"], "the atom and its nearest at the top, from its first site": ["Nb 0 1.031 1.031", "Au 2.266 2.064 -0.004", "Au -2.265 -0.002 2.066", "Au 2.265 -0.006 2.065", "Au -2.266 2.069 -0.004", "Au -0.006 -1.812 1.88", "Au 0.006 3.874 0.182", "Au 0 1.887 -1.818", "Au 0 0.175 3.88", "Au 2.06 -1.987 -0.006", "Au -2.059 2.067 4.051", "Au -2.061 4.049 2.068", "Au 2.059 -0.005 -1.989", "Au -2.063 -0.003 -1.991", "Au 2.063 2.066 4.053", "Au -2.065 -1.991 -0.007", "Au 2.065 4.053 2.069", "Au -0.001 -1.996 -1.997", "Au 0.001 4.058 4.059"]}, "notes_on_the_results": {"doubts": ["The band itself, on fewer k-points, had its top at 1.24 eV.", "The search found moments, which the wind's runs have, but the path was relaxed without them.", "Even the cell's outer half moves by 0.07 Å (rms), so the strain fills the cell. "]}, "run_times": ["r²SCAN relaxation of the perfect crystal (1 atoms): 6 s on 8 vCPUs (AMD EPYC).", "r²SCAN relaxations and nudged elastic band in the DFT code (63 atoms): 5,636 s on 16 vCPUs (Intel Xeon 6975P-C).", "r²SCAN single points along a jump, with their models in local orbitals, in the DFT code (63 atoms): 5,521 s on 16 vCPUs (Intel Xeon 6975P-C).", "r²SCAN single points along a jump, with their models in local orbitals, in the DFT code (63 atoms): 863 s on one H100.", "PBEsol stresses of the perfect crystal, for its volume, in the DFT code (1 atoms): 8 s on 8 vCPUs (AMD EPYC).", "PBEsol single points along a jump, with their models in local orbitals, in the DFT code (63 atoms): 4,906 s on 16 vCPUs (Intel Xeon Platinum 8488C).", "RPBE stresses of the perfect crystal, for its volume, in the DFT code (1 atoms): 7 s on 8 vCPUs (AMD EPYC).", "RPBE single points along a jump, with their models in local orbitals, in the DFT code (63 atoms): 2,456 s on 16 vCPUs (AMD EPYC 9R45).", "r²SCAN residual resistivity in the DFT code (63 atoms): 389 s on 16 vCPUs (Intel Xeon 6975P-C)."]}